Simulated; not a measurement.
{"conductor": "Mo (bcc)", "grain_boundary": "asymmetric 52.2° boundary (3 -4 0)/(2 -11 10) (Σ75)", "guest": "C", "series": ["One C atom in each repeat of the asymmetric 52.2° boundary (3 -4 0)/(2 -11 10) (Σ75) of Mo (bcc)"], "method_of_the_energies": "Plane-wave PAW DFT in our DFT code, at 0 K, without vibrations or spin–orbit coupling. The periodic cell has 296 atoms, and two boundaries about 16 Å apart, which an inversion makes alike. r²SCAN relaxed its atoms (to 0.015 eV/Å, on a coarser mesh, and without the program's test for saddles) and its third vector. The energies are single points on a mesh of 14 k-points in the whole zone, in a single layer along the normal, with a Gaussian smearing of 0.15 eV extrapolated to none, and with the search for lower electronic states on. Those in PBEsol and RPBE are on r²SCAN's structures, scaled evenly to each method's own bulk volume. The plane waves fade out smoothly around 540 eV in r²SCAN, 510 eV in PBEsol and 510 eV in RPBE. The segregation energy is the cost of moving the guest to the boundary from the perfect crystal, so a negative one favours the boundary. In the perfect crystal the guest has the lowest of 2 forms that r²SCAN relaxed, in holes that a learned potential proposed or in an atom's place. That cell is fixed, and has 144 sites and 64 k-points. Any of the host's atoms that are gained or lost count at the bulk's energy. The clean boundary has the same cutoffs and k-points.", "method_of_the_resistance": "Landauer transmission at zero bias between two semi-infinite perfect crystals, from plane-wave PAW DFT in our DFT code, in r²SCAN, PBEsol and LAK (the meta-GGA of Lebeda, Aschebrock and Kümmel), all on one structure. The junction's potential comes from a slab of 437 atoms, with about 15 Å or more of each crystal, k-points that span 38 Å or more, a Gaussian smearing of 0.1 eV and no search for lower electronic states. Each crystal's potential comes from a bulk run of its own. The plane waves fade out smoothly around 540 eV in r²SCAN, 510 eV in PBEsol and 570 eV in LAK. The conductance per area, G, is averaged over the electrons' energies at 300 K, with the atoms at rest, and is summed over 32 inequivalent k-points in r²SCAN, on a fixed mesh of 10×6. With G₁ and G₂ the perfect crystals' ballistic conductances, the specific resistance is 1/G − (1/G₁ + 1/G₂)/2, a formula that takes the arriving electrons' directions to be randomised. 1 fΩ m² is 10⁻¹⁵ Ω m². The junction is one boundary of the periodic cell, cut midway to the next on each side, and not relaxed again. The program's second, refined self-consistent run was left out.", "structure_found_by": "The clean boundary is the lowest that r²SCAN relaxed after a search on learned potentials. The learned potential PET-MAD relaxed one C atom in each of 250 of the boundary's holes, which gave 140 unlike sites that lie within 4 Å of its plane and beside a disturbed atom. This series takes that potential's three lowest, and others spread evenly over its ranks. This one was number 102 from the lowest, and r²SCAN relaxed it, with no annealing. The guests repeat with the cell.", "tests": "For three lone O and C atoms at such boundaries in Ru and Cu, finer meshes at the boundary changed the segregation energy by at most 0.025 eV (2.5%). A finer sum over k-points, with 15 Å of each crystal in place of 11, changed the added resistance by at most 3% of itself. Thicker grains weren't tested with a guest. Without one, grains about 1.7 times as thick changed the resistance by 7% in MoSi2, by 4% in Cu and by under 2% in seven other conductors. On 15 ordered grain boundaries in 11 conductors, 25 Å of each crystal in the slab changed the resistance by at most 0.5%. As a second code, SIESTA with TBtrans repeated 21 of our smaller general boundaries and faults in PBEsol, on the same structures and by the same formula. Of those, 9 had guests, and all were drawn at random. Our DFT code's whole resistance differed from SIESTA's by a median 0.9%, and by at most 19%.", "lab_check": "We found no usable measurement of what a known amount of an impurity adds to a boundary's resistance. On elemental metals' clean boundaries this method missed its lab check, as in earlier studies, since real polycrystals resisted up to several times as much. These energies haven't been compared with measurements.", "geometry": {"chosen": "At random, from the boundaries with unlike planes on the two sides that fit a small periodic cell, are turned by over 15° and lie over 10° from a symmetric one, leaving out those near Σ3 to Σ11. It stands for a general boundary, but isn't a draw from a real film's.", "lower grain": {"plane": "(3 -4 0)", "along_x": "[0 0 -1]"}, "upper grain": {"plane": "(2 -11 10)", "along_x": "[-1 -2 -2]"}, "disorientation_deg": 52.2, "that_smallest_equivalent_rotation's_axis_from_the_boundary's_normal_deg": 90, "sigma": 75, "largest_strain_of_either_grain_in_the_plane_percent": 0.0, "r²SCAN_lattice_constants_A": [3.151, 3.151, 3.151]}, "guests_per_nm2": 0.67, "segregation_energy_eV": {"r²SCAN": -0.4, "PBEsol": -0.44, "RPBE": -0.42}, "resistance": {"r²SCAN": {"specific_resistance_fOhm_m2": 1.0, "conductance_per_fOhm_m2": 0.5394, "perfect_crystal's_ballistic_conductance_per_fOhm_m2": {"lower grain": 1.19, "upper grain": 1.17}, "percent_of_channels_reflected": {"lower grain": 54.5, "upper grain": 53.8}, "percent_that_must_reflect_for_want_of_a_channel_at_the_same_wavevector_of_this_cell": {"lower grain": 6.0, "upper grain": 4.0}, "change_in_the_resistance_on_every_other_k_point_percent": 0.0}, "PBEsol": {"specific_resistance_fOhm_m2": 0.963, "conductance_per_fOhm_m2": 0.56, "perfect_crystal's_ballistic_conductance_per_fOhm_m2": {"lower grain": 1.22, "upper grain": 1.21}, "percent_of_channels_reflected": {"lower grain": 54.3, "upper grain": 53.6}, "percent_that_must_reflect_for_want_of_a_channel_at_the_same_wavevector_of_this_cell": {"lower grain": 5.0, "upper grain": 4.0}, "change_in_the_resistance_on_every_other_k_point_percent": 0.5}, "LAK": {"specific_resistance_fOhm_m2": 1.06, "conductance_per_fOhm_m2": 0.515, "perfect_crystal's_ballistic_conductance_per_fOhm_m2": {"lower grain": 1.15, "upper grain": 1.13}, "percent_of_channels_reflected": {"lower grain": 55.0, "upper grain": 54.3}, "percent_that_must_reflect_for_want_of_a_channel_at_the_same_wavevector_of_this_cell": {"lower grain": 6.0, "upper grain": 4.0}, "change_in_the_resistance_on_every_other_k_point_percent": 0.0}}, "its_range_across_methods_as_percent_of_their_mean": 9.7, "resistivity_that_one_such_boundary_across_a_line_every_10_nm_would_add_uOhm_cm": {"r²SCAN": 10.0, "PBEsol": 9.63, "LAK": 10.6}, "the_clean_boundary": {"r²SCAN_energy_J_m2": 2.03, "specific_resistance_fOhm_m2": {"r²SCAN": 0.945, "PBEsol": 0.906, "LAK": 0.999}}, "added_resistance": {"fOhm_m2": {"r²SCAN": 0.06, "PBEsol": 0.057, "LAK": 0.063}, "as_percent_of_the_clean": {"r²SCAN": 6.4, "PBEsol": 6.3, "LAK": 6.3}, "agreement": "Every method has the resistance rise.", "fOhm_m2_on_every_other_k_point": {"r²SCAN": 0.063, "PBEsol": 0.063, "LAK": 0.065}}, "the_boundary": {"about": "In r²SCAN, against the perfect crystal with as many atoms. An atom is disturbed if its dozen or so nearest neighbours lie, as a root mean square, over 0.27 Å from their places on either side. Those counts, the distances and the holes are of the host's atoms alone. A guest's neighbours reach to 1.25 times its shortest bond to another element, allowing for the atoms' sizes.", "guests": [{"height_over_the_boundary's_plane_A": -3.4, "neighbours_A": [["Mo", 1.98], ["Mo", 1.98], ["Mo", 2.12], ["Mo", 2.14], ["Mo", 2.16], ["Mo", 2.16]], "Voronoi_volume_A3": 9.1, "Bader_charge_e": -1.57}], "the_guest_in_the_bulk": {"sort": "an added atom", "neighbours_A": [["Mo", 1.95], ["Mo", 1.95], ["Mo", 2.18], ["Mo", 2.18], ["Mo", 2.18], ["Mo", 2.18]], "Voronoi_volume_A3": 9.2, "Bader_charge_e": -1.56}, "farthest_that_a_host_atom_moved_A": 0.44, "with_the_guests": {"repeat's_area_A2": 148.9, "excess_volume_A3_per_A2": 0.28, "disturbed_atoms_per_nm2": 32.9, "thickness_of_their_layer_A": 7.5, "change_in_pairs_within_3.8_A_per_nm2": {"Mo–Mo": -7.4}, "shortest_distances_A": {"Mo–Mo": {"here": 2.39, "in_the_bulk": 2.73}}, "roomiest_hole's_distance_to_its_atoms_A": {"here": 2.24, "in_the_bulk": 1.76}}, "clean": {"repeat's_area_A2": 148.9, "excess_volume_A3_per_A2": 0.23, "disturbed_atoms_per_nm2": 31.6, "thickness_of_their_layer_A": 5.2, "change_in_pairs_within_3.8_A_per_nm2": {"Mo–Mo": -7.4}, "shortest_distances_A": {"Mo–Mo": {"here": 2.39, "in_the_bulk": 2.73}}, "roomiest_hole's_distance_to_its_atoms_A": {"here": 2.23, "in_the_bulk": 1.76}}}, "structure": {"repeat_in_the_plane_A": [[9.4523, 0.0, 0.0], [-3.1508, 15.7539, 0.0]], "lower_crystal": {"fills_the_heights_below_A": -0.158, "vectors_A": [[-3.1508, 0.0, 0.0], [0.0, -15.7539, 0.0], [1.5754, -2.2055, 0.3151]], "atoms_A": [["Mo", 4.726, 7.877, 0.0]]}, "atoms_between_A": [["Mo", 4.726, 7.875, -0.002], ["Mo", -1.575, 7.877, 0.0], ["Mo", 1.576, 7.878, 0.002], ["Mo", 0.031, 5.673, 0.32], ["Mo", 3.181, 5.671, 0.324], ["Mo", 6.328, 5.673, 0.326], ["Mo", 4.762, 3.481, 0.617], ["Mo", 1.614, 3.477, 0.621], ["Mo", 7.921, 3.475, 0.625], ["Mo", 3.142, 1.253, 0.887], ["Mo", 6.342, 1.262, 0.9], ["Mo", 0.015, 1.26, 0.943], ["Mo", 1.549, 14.739, 1.253], ["Mo", -1.608, 14.802, 1.275], ["Mo", 4.709, 14.8, 1.278], ["Mo", 6.254, 12.621, 1.591], ["Mo", -0.048, 12.608, 1.595], ["Mo", 3.106, 12.603, 1.609], ["Mo", -1.619, 10.412, 1.884], ["Mo", 4.685, 10.414, 1.898], ["Mo", 1.538, 10.414, 1.906], ["Mo", 0.004, 8.199, 2.201], ["Mo", 6.29, 8.206, 2.208], ["Mo", 3.148, 8.202, 2.219], ["Mo", 7.93, 6.005, 2.534], ["Mo", 1.619, 5.996, 2.551], ["Mo", 4.767, 6.047, 2.565], ["Mo", 0.067, 3.815, 2.83], ["Mo", 6.339, 3.83, 2.842], ["Mo", 3.253, 3.822, 2.843], ["Mo", 4.745, 1.314, 2.92], ["Mo", 1.611, 1.571, 3.093], ["Mo", 7.917, 1.553, 3.114], ["Mo", 6.245, 15.116, 3.51], ["Mo", -0.069, 15.08, 3.54], ["Mo", 3.111, 15.085, 3.561], ["Mo", -1.669, 12.956, 3.806], ["Mo", 4.641, 12.968, 3.832], ["Mo", 1.484, 12.99, 3.862], ["C", 4.825, 2.948, 4.032], ["Mo", -0.086, 10.764, 4.07], ["Mo", 6.21, 10.775, 4.077], ["Mo", 3.063, 10.743, 4.112], ["Mo", -1.588, 8.523, 4.34], ["Mo", 1.601, 8.491, 4.408], ["Mo", 4.702, 8.548, 4.442], ["Mo", 6.44, 6.36, 4.812], ["Mo", 0.088, 6.285, 4.83], ["Mo", 3.211, 6.359, 4.831], ["Mo", 8.028, 4.154, 5.07], ["Mo", 1.712, 4.14, 5.079], ["Mo", 3.307, 1.944, 5.152], ["Mo", 6.388, 1.963, 5.155], ["Mo", 0.133, 1.905, 5.179], ["Mo", 4.892, 4.461, 5.31], ["Mo", -1.735, 15.442, 5.742], ["Mo", 4.464, 15.411, 5.894], ["Mo", 6.093, 13.353, 6.135], ["Mo", 2.882, 13.272, 6.156], ["Mo", -0.246, 13.255, 6.171], ["Mo", 1.393, 11.04, 6.23], ["Mo", -1.785, 11.098, 6.233], ["Mo", 4.551, 11.153, 6.249], ["Mo", -0.096, 8.817, 6.338], ["Mo", 1.217, 15.487, 6.423], ["Mo", 6.261, 8.794, 6.47], ["Mo", 3.175, 8.778, 6.674], ["Mo", 8.226, 1.913, 7.245], ["Mo", -1.308, 6.621, 7.27], ["Mo", 2.009, 1.908, 7.274], ["Mo", 4.946, 6.711, 7.279], ["Mo", 0.297, 4.184, 7.294], ["Mo", 1.805, 6.419, 7.309], ["Mo", 3.449, 4.32, 7.347], ["Mo", 5.171, 2.175, 7.354], ["Mo", 6.698, 4.453, 7.375], ["Mo", 1.074, 8.833, 8.422], ["Mo", -1.61, 9.478, 8.456], ["Mo", 5.208, 10.171, 8.484], ["Mo", 2.633, 11.075, 8.492], ["Mo", 4.189, 13.246, 8.531], ["Mo", 6.773, 12.41, 8.532], ["Mo", -0.052, 11.707, 8.533], ["Mo", -1.147, 14.706, 8.624], ["Mo", 1.484, 13.946, 8.637], ["Mo", 5.678, 15.425, 8.769], ["Mo", 6.179, 0.354, 8.998], ["Mo", 3.477, 1.051, 9.252], ["Mo", 0.743, 1.929, 9.422], ["Mo", 7.587, 2.734, 9.49], ["Mo", 2.284, 4.12, 9.613], ["Mo", 4.958, 3.395, 9.617], ["Mo", -0.311, 4.941, 9.704], ["Mo", 6.517, 5.634, 9.769], ["Mo", 3.946, 6.313, 9.775], ["Mo", 1.379, 6.993, 10.144], ["Mo", -1.209, 7.751, 10.238], ["Mo", 5.619, 8.443, 10.281], ["Mo", 3.06, 9.228, 10.44], ["Mo", 0.428, 10.034, 10.621], ["Mo", 7.255, 10.74, 10.667], ["Mo", 4.638, 11.473, 10.709], ["Mo", 2.011, 12.235, 10.792], ["Mo", -0.646, 12.961, 10.835], ["Mo", 6.188, 13.691, 10.894], ["Mo", 3.557, 14.412, 11.012], ["Mo", 0.9, 15.115, 11.14], ["Mo", 1.396, 0.095, 11.272], ["Mo", 8.204, 0.83, 11.383], ["Mo", 5.573, 1.561, 11.504], ["Mo", 2.925, 2.297, 11.642], ["Mo", 0.29, 3.055, 11.751], ["Mo", 7.121, 3.791, 11.843], ["Mo", 4.484, 4.527, 11.915], ["Mo", 1.878, 5.247, 12.041], ["Mo", -0.752, 5.983, 12.168], ["Mo", 6.093, 6.713, 12.246], ["Mo", 3.497, 7.457, 12.367], ["Mo", 0.882, 8.198, 12.514], ["Mo", -1.742, 8.939, 12.61], ["Mo", 5.116, 9.674, 12.704], ["Mo", 2.517, 10.422, 12.806], ["Mo", -0.125, 11.174, 12.912], ["Mo", 6.696, 11.911, 12.99], ["Mo", 4.079, 12.638, 13.077], ["Mo", 1.438, 13.364, 13.178], ["Mo", -1.202, 14.102, 13.272], ["Mo", 5.614, 14.824, 13.376], ["Mo", 2.976, 15.549, 13.486], ["Mo", 3.494, 0.53, 13.603], ["Mo", 0.848, 1.257, 13.713], ["Mo", 7.665, 1.99, 13.819], ["Mo", 5.041, 2.728, 13.93], ["Mo", 2.416, 3.464, 14.034], ["Mo", -0.214, 4.2, 14.142], ["Mo", 6.61, 4.935, 14.246], ["Mo", 4.003, 5.674, 14.345], ["Mo", 1.388, 6.41, 14.466], ["Mo", -1.235, 7.147, 14.574], ["Mo", 5.603, 7.888, 14.678], ["Mo", 2.999, 8.63, 14.786], ["Mo", 0.378, 9.374, 14.896], ["Mo", 7.202, 10.11, 15.001], ["Mo", 4.587, 10.849, 15.102], ["Mo", 1.966, 11.587, 15.203], ["Mo", -0.667, 12.32, 15.306], ["Mo", 6.155, 13.053, 15.406], ["Mo", 3.523, 13.783, 15.506], ["Mo", 0.888, 14.512, 15.613], ["Mo", -1.749, 15.241, 15.72]], "upper_crystal": {"fills_the_heights_above_A": 15.773, "vectors_A": [[-9.4523, 0.0, 0.0], [3.1508, -15.7539, 0.0], [-2.6256, 0.7352, 0.105]], "atoms_A": [["Mo", 1.402, -0.513, 15.72]]}}, "run_times": ["relaxations of the guest in the boundary's holes, on the learned potential PET-MAD (296 atoms): 658 s on 32 vCPUs (AMD EPYC).", "r²SCAN relaxation of the boundary with its guest, in our DFT code (296 atoms): 25 s on one H200.", "r²SCAN single points of the grains' perfect crystals, in our DFT code, 2 runs (1 atoms): 7 to 11 s each on one H200.", "r²SCAN relaxation of the clean boundary, in our DFT code (294 atoms): 13 s on one H200.", "relaxations of the guest in the perfect crystal's holes, on the learned potential PET-MAD (145 atoms): 44 s on 32 vCPUs (AMD EPYC).", "r²SCAN relaxation of the guest in the perfect crystal, in our DFT code, 2 runs (144 to 145 atoms): 14 to 24 s each on one H200.", "r²SCAN single point of the perfect supercell, in our DFT code, 2 runs (144 atoms): 8 to 79 s each on one H200.", "r²SCAN single point of the guest in the perfect crystal, in our DFT code (145 atoms): 89 s on one H200.", "PBEsol relaxation of the bulk, in our DFT code (1 atoms): 7 s on 16 vCPUs (AMD EPYC).", "PBEsol single point of the guest in the perfect crystal, in our DFT code (145 atoms): 55 s on one H200.", "PBEsol single point of the perfect supercell, in our DFT code (144 atoms): 38 s on one H200.", "RPBE relaxation of the bulk, in our DFT code (1 atoms): 9 s on 16 vCPUs (AMD EPYC).", "RPBE single point of the guest in the perfect crystal, in our DFT code (145 atoms): 60 s on one H100.", "RPBE single point of the perfect supercell, in our DFT code (144 atoms): 38 s on one H200.", "r²SCAN single point of the bicrystal with its guests, in our DFT code (296 atoms): 167 s on one H200.", "PBEsol single point of the bicrystal with its guests, in our DFT code (296 atoms): 86 s on one H200.", "PBEsol single points of the grains' perfect crystals, in our DFT code (1 atoms): 12 s on one H200.", "RPBE single point of the bicrystal with its guests, in our DFT code (296 atoms): 103 s on one H200.", "RPBE single points of the grains' perfect crystals, in our DFT code (1 atoms): 12 s on one H200.", "r²SCAN single point of the bicrystal, in our DFT code (294 atoms): 154 s on one H200.", "PBEsol single point of the bicrystal, in our DFT code (294 atoms): 83 s on one H200.", "RPBE single point of the bicrystal, in our DFT code (294 atoms): 97 s on one H100.", "r²SCAN transmission in our DFT code, 2 runs (436 to 437 atoms): 519 to 521 s each on one H200.", "PBEsol transmission in our DFT code, 2 runs (436 to 437 atoms): 451 to 471 s each on one H200.", "LAK transmission in our DFT code, 2 runs (436 to 437 atoms): 577 to 591 s each on one H200.", "r²SCAN relaxation of the boundary with its guests taken out again, in our DFT code (294 atoms): 29 s on one H200."]}